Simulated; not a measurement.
{"formula": "Rb2U3TcO12", "space_group": "R-3m", "property": "effective masses", "method": {"name": "r²SCAN without spin–orbit coupling or phonons, as the bare bands' conductivity masses, averaged over each edge's carriers at 300 K", "program": "The DFT code and BoltzTraP2 26.3.1"}, "notes": ["A carrier's mass is the harmonic mean over directions.", "The distance to the next band is the least at one k-point, among the states within 0.1 eV of the edge.", "A density-of-states mass is that of one band with both spins which would hold as many carriers.", "The moments are held in their order, which a real crystal may have lost at 300 K. Another order, even of nearly the same energy, can halve or double a heavy mass.", "In reality an actinide's 5f bands are much changed by spin–orbit coupling and by correlation, which are left out, so the figures for any edge that is made of them are only a rough guide.", "The remaining notes are on the crystal's structure and ground state.", "With spin–orbit coupling a gap in r²SCAN is usually too narrow, so it needn't be nearer the real one than the gap without.", "r²SCAN can choose the wrong magnetic order, or give one to a crystal that really has none."], "caution": "Some of these results are doubtful; see the notes after them.", "structure": {"cell": {"a": 7.867, "c": 18.056}, "sites": [["Rb", "6c", 0, 0, 0.3677], ["U", "9d", 0.5, 0, 0.5], ["Tc", "3a", 0, 0, 0], ["O", "18h", 0.1206, 0.8794, 0.9388], ["O", "18h", 0.1275, 0.8725, 0.1947]], "relaxed_in": "r²SCAN", "starting_structure": "a calculated one from the Alexandria database"}, "values": {"electron_mass_mₑ": 16, "electron_masses_by_direction_mₑ": {"in the ab plane": 12, "along c": 47}, "electron_density_of_states_mass_mₑ": 7.3, "effective_density_of_conduction_states_at_300_K_per_cm3": 5e+20, "conduction_bottom_at": "Γ", "distance_to_the_next_conduction_band_of_its_spin_eV": 0.03, "distance_to_the_conduction_bottom_of_the_other_spin_eV": 0.04, "hole_mass_mₑ": 2.1, "hole_masses_by_direction_mₑ": {"in the ab plane": 2.1, "along c": 2.0}, "hole_density_of_states_mass_mₑ": 2.5, "effective_density_of_valence_states_at_300_K_per_cm3": 9.8e+19, "valence_top_at": "Γ", "distance_to_the_next_valence_band_of_its_spin_eV": 0.0, "distance_to_the_valence_top_of_the_other_spin_eV": 1.22}, "ground_state": {"method": "r²SCAN", "program": "dft", "energy_above_hull_meV_per_atom": 43, "magnetic_order": "ferromagnetic", "kind_of_order_is_decided_in_this_method": false}, "notes_on_the_results": {"notes": ["Two bands of one spin meet at the valence top, to within 5 meV.", "The gap of these bands, 0.90 eV, is well under HSE06's, 2.51, so their edges may be other states than the real ones, or have other shapes.", "The remaining notes are on the crystal's structure and ground state.", "The magnetic order is undecided, since the lowest states are too close to rank with confidence.", "The gap depends on the order: in r²SCAN and on the same k-points, another state, with opposed spins and no net moment, has a gap that is 0.06 eV wider.", "Without a U, the gap in r²SCAN of a compound with moments on an open d shell can be several times too narrow."], "on_the_method": {"known_error": "We have no test on magnets or on bands as narrow as its electrons', whose masses depend strongly on the functional, and whose real carriers often hop as small polarons."}}, "run_times": {"this_property": ["r²SCAN single point with band energies, 5 runs (18 atoms, 128 k-points, spin-polarised): from 17 s (bands at 121 k-points) to 2.0 min (bands at 320 k-points) on 16 vCPUs, summing to 4.3 min.", "BoltzTraP2, band interpolation and Boltzmann transport (18 atoms, 15 bands, 146 irreducible k-points): 10 s on 4 vCPUs (AMD EPYC).", "Together these used 69 vCPU-minutes."]}}